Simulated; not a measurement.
{"formula": "Cs2RbRhCl6", "space_group": "Fm-3m", "property": "effective masses", "method": {"name": "r²SCAN+rVV10 without spin–orbit coupling or phonons, as the bare bands' conductivity masses, averaged over each edge's carriers at 300 K", "program": "The DFT code and BoltzTraP2 26.3.1"}, "notes": ["The distance to the next band is the least at one k-point, among the states within 0.1 eV of the edge.", "Spin–orbit coupling splits a degenerate valence top, and in our tests on nine cubic crystals made the holes' density-of-states mass 1.8 times lighter.", "The remaining notes are on the crystal's structure and ground state.", "In our tests on compounds of Rh, Ir, Pd, Pt or Au with oxygen or a halogen, the gap in r²SCAN+rVV10 was typically 30 to 50% narrower than HSE06's, which may itself be too wide."], "caution": "Some of these results are doubtful; see the notes after them.", "structure": {"cell": {"a": 10.718}, "sites": [["Cs", "8c", 0.25, 0.25, 0.25], ["Rb", "4a", 0, 0, 0], ["Rh", "4b", 0.5, 0.5, 0.5], ["Cl", "24e", 0.2815, 0, 0]], "relaxed_in": "r²SCAN+rVV10", "starting_structure": "a calculated one from the Alexandria database"}, "values": {"electron_mass_mₑ": 1.2, "electron_density_of_states_mass_mₑ": 2.6, "effective_density_of_conduction_states_at_300_K_per_cm3": 1e+20, "conduction_bottom_at": "X", "distance_to_the_next_conduction_band_eV": 0.16, "hole_mass_mₑ": 6.7, "hole_density_of_states_mass_mₑ": 18, "effective_density_of_valence_states_at_300_K_per_cm3": 2e+21, "valence_top_at": "X", "distance_to_the_next_valence_band_eV": 0.0}, "ground_state": {"method": "r²SCAN+rVV10", "program": "dft", "energy_above_hull_meV_per_atom": 12, "magnetic_order": "none"}, "notes_on_the_results": {"notes": ["Two bands meet at the valence top, to within 5 meV."], "on_the_method": {"known_error": "We have no test on bands as narrow as its holes', whose masses depend strongly on the functional, and whose real carriers often hop as small polarons."}}, "run_times": {"this_property": ["r²SCAN+rVV10 single point with band energies (10 atoms, 3×3×3 k-mesh, bands at 16 k-points): 7 s on 4 vCPUs (Intel Xeon).", "r²SCAN+rVV10 single point with band energies, 4 runs (10 atoms, 3×3×3 k-mesh): from 6 s (bands at 80 k-points) to 27 s (bands at 320 k-points) on 16 vCPUs (Intel Xeon), summing to 54 s.", "BoltzTraP2, band interpolation and Boltzmann transport (10 atoms, 5 bands, 177 irreducible k-points): 4 s on 4 vCPUs (Intel Xeon).", "Together these used 15 vCPU-minutes."]}}